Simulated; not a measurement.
{"material": "amorphous SiO₂/largely crystalline HfO₂ with an oxide layer of 75% La and 25% Al", "family": "dipole layers between amorphous silica and largely crystalline hafnia", "design": {"dopant": "La", "codopant": "Al", "share": 25}, "added_cations_1e14_per_cm2": {"Al": 1.81, "La": 5.44}, "method": "Learned potentials made this structure. NEP89 quenched the two films, and PET-MAD relaxed them, and then, with every mass set to 25 u, melted the middle of the stack at 5000 K, held it at 3200 K for 4.5 ps, cooled it to 1400 K in 9 ps and then to 100 K, and relaxed it. r²SCAN at 500 eV (PAW, Γ point, dipole correction) then relaxed it for up to 12 steps, towards 0.12 eV/Å. Atoms tagged 0 stayed where the potentials put them, and those tagged 2 moved as one body. The undoped stacks' and crystalline oxides' values were calculated beforehand in the DFT code, with the same PAW files. A threshold shift is the vacuum step of a blank, which is the same stack with a layer of HfO₂, less this stack's.", "check_against_measurements": "This method missed its check: for six elements, differences between mean shifts were 0.32 V off, where 0.25 was allowed and predicting no change gives 0.44. That supports a large change's direction, and not its size. The other quantities are unchecked. Measured with Al alone, in other stacks: +40 mV for each 10¹⁴/cm² (Suarez-Segovia et al., IEEE Electron Device Letters), and +0.12 V for 0.56 nm of its oxide (Zheng et al., IEEE Transactions on Electron Devices, 2022).", "limits": "There is no silicon channel, gate metal or fixed charge, and the layer was put at the interface by hand. The potentials have no explicit long-range electrostatics. PET-MAD's energies favour large dipoles more than r²SCAN's do, so it probably exaggerates differences between layers. The slab's free faces can set its gap. The melt's height is fixed by an assumed volume for each oxide, which the added thickness mostly repeats.", "note": "This is one small glass. Its step scatters from glass to glass by 0.6 to 1.2 V, depending on the layer, so only the mean of many is a prediction. A state's shares are as the DFT code divides it among the atoms, and another division would give other shares.", "zero_of_the_shifts": "The blank only adds HfO₂ to HfO₂, which should shift nothing, yet its vacuum step lies 0.26 ± 0.05 V from that of the stack with no layer, for an unknown cause. So the zero of these shifts is unsure by about that much, and those from the blank were mostly more negative than the measured ones.", "threshold_shift_of_all_cells_V": {"mean": -0.486, "standard_error": 0.073, "cells": 128, "mean_from_the_stack_with_no_layer": -0.221}, "r2SCAN": {"vacuum_step_hafnia_less_silica_eV": 0.905, "slab_gap_eV": 3.355, "highest_filled_state_shares": {"Si": 0.0, "O": 0.96, "Hf": 0.04, "La": 0.0, "Al": 0.0}, "lowest_empty_state_shares": {"Si": 0.3, "O": 0.67, "Hf": 0.0, "La": 0.03, "Al": 0.0}, "threshold_shift_V": -2.171, "largest_force_left_eV_per_angstrom": 0.115, "dopants": {"Al": {"effective_coordination_number": 3.97, "oxygen_bond_angstrom": 1.76, "share_of_its_oxygens_on_Si": 0.29, "share_of_its_oxygens_on_Hf": 0.86}, "La": {"effective_coordination_number": 4.66, "oxygen_bond_angstrom": 2.375, "share_of_its_oxygens_on_Si": 0.41, "share_of_its_oxygens_on_Hf": 0.59}}, "Si_O_Si_bridges": 42, "oxygens_on_one_Si": 12, "O_O_bonds": 0}, "structure_from_the_learned_potentials": {"cell_angstrom": [10.5, 10.5, 29.0], "elements": "Si O Si O O O O O O Si O O Si O O O Si O O O Si O O O Si O O O O O Si O Si Si Si Si Si Si O O O O O Si Si O O O Si O O Si O Si Si O O Si O Si O O O O Si O O O O O Si O O O O Hf O O O O Hf O O Hf O Hf Hf O O O O O Hf O Hf O Hf O Hf Hf Hf O Hf O Hf O Hf O Hf O O Hf O O Hf O Hf O O O O O O Hf Hf Hf Hf O O O O Hf O O O O O O O O O Hf O O O O La La La O La O La O La O O O Al O O Al O O", "tags": "11010110011110111000000011111010111100011100100100101001100110111001000112222112122212121111211211121212221122211211221112111221122222221111221211111111111111111111", "positions_angstrom": [[6.157, 2.551, 16.117], [5.989, 1.565, 14.798], [9.562, 9.841, 6.313], [0.052, 0.886, 10.949], [8.583, 8.67, 5.705], [5.84, 5.348, 11.085], [1.399, 3.568, 13.912], [3.155, 3.699, 7.868], [9.185, 4.072, 5.608], [2.474, 5.466, 11.132], [2.573, 0.692, 9.705], [8.697, 1.519, 9.433], [8.257, 7.926, 9.341], [2.905, 9.26, 7.601], [2.561, 8.635, 10.097], [3.116, 4.256, 11.978], [2.129, 9.762, 9.034], [1.441, 1.63, 7.304], [7.373, 2.01, 5.788], [2.531, 6.176, 7.318], [7.741, 3.559, 6.239], [5.068, 5.57, 7.598], [2.299, 7.861, 5.378], [6.284, 1.317, 8.059], [1.502, 1.549, 10.594], [1.185, 2.879, 9.592], [8.588, 8.927, 13.515], [5.576, 0.795, 12.412], [3.855, 2.484, 13.786], [8.574, 0.166, 7.33], [6.142, 6.892, 11.484], [7.752, 3.458, 7.895], [3.461, 8.199, 11.374], [7.3, 2.253, 8.976], [5.393, 2.062, 13.331], [2.586, 3.103, 12.973], [7.122, 0.737, 6.803], [2.515, 6.272, 5.701], [0.587, 4.054, 7.324], [3.427, 9.125, 12.669], [6.186, 3.372, 12.783], [3.282, 5.536, 9.7], [2.121, 0.061, 5.4], [1.067, 1.28, 5.735], [6.773, 4.062, 11.455], [4.037, 5.784, 5.224], [10.129, 0.573, 5.401], [0.491, 10.031, 8.974], [3.575, 5.255, 8.152], [0.416, 9.106, 6.825], [6.389, 7.049, 13.077], [7.108, 8.424, 6.404], [6.06, 4.064, 15.653], [5.492, 5.781, 6.038], [1.964, 9.177, 6.275], [9.438, 6.885, 9.065], [8.692, 9.421, 9.883], [1.657, 3.068, 8.04], [7.347, 8.009, 7.964], [9.129, 2.176, 16.532], [7.481, 7.342, 10.657], [6.373, 9.893, 6.245], [2.856, 6.806, 11.95], [0.878, 5.39, 10.985], [9.68, 0.182, 9.753], [0.985, 2.749, 5.026], [1.237, 5.369, 5.152], [6.619, 2.992, 10.203], [6.233, 7.219, 5.772], [6.572, 4.59, 5.712], [0.334, 4.105, 5.723], [5.002, 7.916, 10.927], [1.642, 9.795, 15.315], [2.408, 8.146, 22.154], [0.645, 3.213, 23.969], [4.157, 7.033, 22.44], [5.903, 5.626, 21.955], [4.292, 9.424, 15.183], [2.572, 6.937, 18.058], [7.661, 0.406, 23.906], [6.417, 5.787, 19.404], [4.153, 3.217, 23.967], [0.652, 0.404, 23.912], [4.151, 1.782, 22.442], [2.516, 3.877, 19.718], [0.657, 7.03, 22.447], [4.142, 3.2, 18.644], [7.649, 3.216, 23.965], [5.019, 2.062, 17.18], [2.701, 9.562, 18.086], [0.593, 1.633, 20.216], [9.7, 2.1, 18.099], [9.4, 4.366, 23.542], [7.529, 1.483, 20.219], [5.822, 0.349, 19.957], [2.396, 0.37, 21.957], [9.246, 0.605, 19.526], [3.654, 4.641, 17.356], [2.171, 5.827, 19.724], [2.399, 4.365, 23.542], [1.005, 2.971, 18.593], [5.901, 2.897, 22.147], [9.504, 7.993, 19.859], [4.15, 5.657, 23.908], [0.647, 1.779, 22.44], [4.163, 8.465, 23.969], [2.644, 8.346, 14.393], [0.684, 7.007, 20.365], [5.902, 4.367, 23.536], [7.657, 8.466, 23.966], [5.908, 8.15, 22.145], [4.11, 8.26, 18.674], [5.652, 9.796, 18.222], [9.4, 5.626, 21.961], [9.448, 5.635, 17.062], [0.276, 9.64, 19.697], [9.41, 9.618, 23.538], [9.411, 8.147, 22.153], [4.06, 9.531, 20.241], [2.579, 1.569, 18.53], [7.975, 9.417, 19.841], [0.662, 8.462, 23.974], [8.772, 10.29, 17.626], [2.22, 0.058, 19.792], [7.386, 8.878, 17.713], [7.652, 1.782, 22.436], [5.91, 9.615, 23.537], [5.653, 4.022, 19.488], [7.81, 6.873, 20.333], [5.904, 0.373, 21.955], [7.648, 5.658, 23.914], [7.657, 7.033, 22.441], [4.154, 0.406, 23.91], [2.398, 2.894, 22.157], [9.406, 0.372, 21.95], [2.393, 5.621, 21.959], [4.401, 1.666, 20.242], [4.077, 6.752, 20.155], [9.201, 7.572, 17.92], [1.015, 5.474, 16.051], [0.651, 5.654, 23.919], [2.408, 9.615, 23.542], [5.826, 7.189, 18.016], [9.399, 2.9, 22.148], [8.643, 6.274, 15.353], [2.116, 1.909, 11.992], [6.185, 9.516, 13.753], [9.318, 6.872, 13.182], [9.689, 4.774, 9.707], [0.716, 7.738, 14.006], [9.844, 9.447, 15.377], [7.548, 2.149, 16.785], [3.15, 0.658, 16.258], [9.593, 3.712, 16.073], [6.105, 6.246, 15.573], [3.522, 6.75, 15.349], [7.116, 8.598, 15.835], [8.308, 4.565, 11.548], [0.818, 3.805, 15.506], [0.435, 4.927, 18.588], [7.733, 5.252, 17.984], [2.655, 5.881, 16.608], [1.547, 2.727, 16.651], [9.71, 1.212, 15.424]]}, "structure_after_r2SCAN": {"cell_angstrom": [10.5, 10.5, 29.0], "elements": "Si O Si O O O O O O Si O O Si O O O Si O O O Si O O O Si O O O O O Si O Si Si Si Si Si Si O O O O O Si Si O O O Si O O Si O Si Si O O Si O Si O O O O Si O O O O O Si O O O O Hf O O O O Hf O O Hf O Hf Hf O O O O O Hf O Hf O Hf O Hf Hf Hf O Hf O Hf O Hf O Hf O O Hf O O Hf O Hf O O O O O O Hf Hf Hf Hf O O O O Hf O O O O O O O O O Hf O O O O La La La O La O La O La O O O Al O O Al O O", "tags": "11010110011110111000000011111010111100011100100100101001100110111001000112222112122212121111211211121212221122211211221112111221122222221111221211111111111111111111", "positions_angstrom": [[6.439, 2.838, 15.993], [6.226, 1.788, 14.729], [9.562, 9.841, 6.313], [0.078, 0.913, 10.96], [8.583, 8.67, 5.705], [5.872, 5.482, 11.042], [1.598, 3.821, 13.899], [3.155, 3.699, 7.868], [9.185, 4.072, 5.608], [2.584, 5.527, 11.148], [2.589, 0.706, 9.746], [8.694, 1.561, 9.438], [8.302, 7.982, 9.316], [2.905, 9.26, 7.601], [2.579, 8.636, 10.091], [3.255, 4.265, 11.885], [2.142, 9.782, 9.053], [1.441, 1.63, 7.304], [7.373, 2.01, 5.788], [2.531, 6.176, 7.318], [7.741, 3.559, 6.239], [5.068, 5.57, 7.598], [2.299, 7.861, 5.378], [6.284, 1.317, 8.059], [1.528, 1.585, 10.634], [1.212, 2.898, 9.596], [8.771, 9.201, 13.4], [5.708, 0.93, 12.363], [3.964, 2.549, 13.764], [8.574, 0.166, 7.33], [6.216, 7.011, 11.478], [7.752, 3.458, 7.895], [3.538, 8.273, 11.362], [7.282, 2.275, 8.982], [5.522, 2.188, 13.291], [2.701, 3.198, 12.957], [7.122, 0.737, 6.803], [2.515, 6.272, 5.701], [0.587, 4.054, 7.324], [3.455, 9.283, 12.58], [6.213, 3.521, 12.705], [3.304, 5.581, 9.678], [2.121, 0.061, 5.4], [1.067, 1.28, 5.735], [6.761, 4.152, 11.345], [4.037, 5.784, 5.224], [10.129, 0.573, 5.401], [0.507, 10.073, 8.969], [3.575, 5.255, 8.152], [0.416, 9.106, 6.825], [6.501, 7.219, 13.051], [7.108, 8.424, 6.404], [6.346, 4.318, 15.44], [5.492, 5.781, 6.038], [1.964, 9.177, 6.275], [9.529, 7.008, 9.009], [8.698, 9.487, 9.852], [1.657, 3.068, 8.04], [7.347, 8.009, 7.964], [9.422, 2.552, 16.483], [7.567, 7.391, 10.634], [6.373, 9.893, 6.245], [3.027, 6.85, 11.947], [0.98, 5.477, 11.062], [9.697, 0.239, 9.758], [0.985, 2.749, 5.026], [1.237, 5.369, 5.152], [6.518, 3.042, 10.14], [6.233, 7.219, 5.772], [6.572, 4.59, 5.712], [0.334, 4.105, 5.723], [5.085, 8.042, 10.9], [1.819, 10.102, 15.383], [2.753, 8.506, 22.107], [0.99, 3.572, 23.922], [4.502, 7.392, 22.394], [6.248, 5.986, 21.908], [4.454, 9.836, 15.057], [2.891, 7.31, 18.055], [8.007, 0.765, 23.859], [6.609, 6.196, 19.472], [4.498, 3.576, 23.92], [0.997, 0.763, 23.865], [4.496, 2.141, 22.395], [2.858, 4.275, 19.62], [1.002, 7.389, 22.4], [4.481, 3.578, 18.563], [7.994, 3.575, 23.918], [5.292, 2.431, 17.08], [3.018, 9.952, 18.058], [0.916, 2.01, 20.174], [10.009, 2.454, 18.04], [9.745, 4.725, 23.495], [7.87, 1.853, 20.173], [6.17, 0.731, 19.916], [2.741, 0.729, 21.91], [9.575, 0.966, 19.474], [4.109, 5.091, 17.29], [2.501, 6.209, 19.706], [2.744, 4.724, 23.495], [1.302, 3.353, 18.572], [6.246, 3.257, 22.1], [9.833, 8.36, 19.824], [4.495, 6.016, 23.861], [0.992, 2.139, 22.393], [4.509, 8.824, 23.922], [2.834, 8.697, 14.426], [1.017, 7.383, 20.324], [6.247, 4.726, 23.489], [8.002, 8.825, 23.92], [6.253, 8.509, 22.098], [4.431, 8.668, 18.646], [5.965, 10.191, 18.184], [9.745, 5.985, 21.914], [9.688, 6.009, 17.078], [0.595, 10.014, 19.658], [9.755, 9.977, 23.491], [9.756, 8.507, 22.106], [4.386, 9.887, 20.222], [2.897, 1.96, 18.495], [8.298, 9.784, 19.793], [1.007, 8.822, 23.927], [9.065, 10.653, 17.565], [2.551, 0.452, 19.753], [7.687, 9.233, 17.688], [7.998, 2.141, 22.389], [6.255, 9.974, 23.49], [6.003, 4.369, 19.416], [8.128, 7.224, 20.275], [6.25, 0.732, 21.908], [7.993, 6.017, 23.867], [8.002, 7.392, 22.394], [4.499, 0.765, 23.863], [2.743, 3.253, 22.11], [9.751, 0.732, 21.904], [2.739, 5.981, 21.912], [4.729, 2.035, 20.188], [4.482, 7.078, 20.101], [9.526, 7.943, 17.887], [1.35, 5.861, 16.027], [0.996, 6.014, 23.872], [2.754, 9.974, 23.495], [6.129, 7.605, 18.019], [9.744, 3.259, 22.102], [8.921, 6.615, 15.337], [2.096, 2.002, 12.04], [6.389, 9.681, 13.699], [9.563, 7.168, 13.16], [9.809, 4.905, 9.728], [0.91, 8.09, 13.946], [10.024, 9.847, 15.286], [7.833, 2.504, 16.695], [3.355, 1.044, 16.218], [9.892, 4.096, 16.07], [6.387, 6.478, 15.718], [3.809, 7.158, 15.348], [7.398, 8.976, 15.808], [8.321, 4.554, 11.348], [1.107, 4.206, 15.5], [0.7, 5.295, 18.576], [7.907, 5.708, 17.872], [2.982, 6.262, 16.602], [1.88, 3.161, 16.642], [10.008, 1.618, 15.349]]}, "run_times": ["melt and quench of 2 cells with the learned potential PET-MAD, 64 runs (164 atoms): 2,437 to 4,564 s each on 4 vCPUs (AMD EPYC, Intel Xeon).", "r²SCAN relaxation, 128 runs (164 atoms): 139 to 1,220 s each on 16 vCPUs (AMD EPYC, Intel Xeon).", "HSE06 single point, 4 runs (164 atoms): 522 to 1,167 s each on 16 vCPUs (AMD EPYC, Intel Xeon)."]}